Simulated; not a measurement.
{"series": "Adatoms on Cu(100) under 1.5% of biaxial compression", "what_changes": "the adatom", "about": "These values are gathered from the members' own records, and the series may have further members that aren't given here. A pair of members is compared in the methods that have both. The methods disagree on it if two put it in opposite orders, each by more than any stated margin, and it's otherwise too close to tell if one is within that margin. Signs are counted likewise. A percentage is null where the mean size is within the margin. Agreement between methods doesn't show that they're right.", "quantities": [{"quantity": "barrier for hopping, in the easiest direction, in eV", "methods_and_checks": ["Plane-wave PAW in the DFT code. Sites and paths were searched on a learned potential that was corrected to each member's first method, and were converged in every semilocal one, while any hybrid's values are single points. A barrier for hopping is the highest saddle on the lowest route that was found from the adatom's lowest site to a copy of it, less that site's energy. On flat faces, mostly of metals, r²SCAN+rVV10's barriers have a median error of 26% against 87 measurements, which misses our mark of 20%. No strained, capped, alloyed or partly covered metal was among them."], "members": [{"member": "Al", "r²SCAN+rVV10": 0.554, "PBEsol": 0.54, "RPBE": 0.479}, {"member": "Ti", "r²SCAN+rVV10": 0.361, "PBEsol": 0.529, "RPBE": 0.429}, {"member": "Mn", "r²SCAN+rVV10": 0.4, "PBEsol": 0.474, "RPBE": 0.39}, {"member": "Co", "r²SCAN+rVV10": 0.585, "PBEsol": 0.721, "RPBE": 0.537}, {"member": "Ni", "r²SCAN+rVV10": 0.627, "PBEsol": 0.814, "RPBE": 0.713}, {"member": "Cu", "r²SCAN+rVV10": 0.578, "PBEsol": 0.586, "RPBE": 0.477}, {"member": "Mo", "r²SCAN+rVV10": 0.398, "PBEsol": 0.541, "RPBE": 0.419}, {"member": "Ru", "r²SCAN+rVV10": 0.697, "PBEsol": 0.886, "RPBE": 0.739}, {"member": "Ag", "r²SCAN+rVV10": 0.406, "PBEsol": 0.425, "RPBE": 0.317}, {"member": "Ta", "note": "Its own record lists a doubt.", "r²SCAN+rVV10": 0.725, "PBEsol": 0.798, "RPBE": 0.719}, {"member": "W", "note": "Its own record lists a doubt.", "r²SCAN+rVV10": 0.634, "PBEsol": 0.809, "RPBE": 0.635}, {"member": "Ir", "r²SCAN+rVV10": 1.069, "PBEsol": 1.139, "RPBE": 1.059}, {"member": "Pt", "r²SCAN+rVV10": 0.964, "PBEsol": 0.967, "RPBE": 0.868}, {"member": "Au", "r²SCAN+rVV10": 0.568, "PBEsol": 0.581, "RPBE": 0.44}], "agreement": {"margin": 0.02, "all methods": {"on_each_member's_sign": {"agree": 14, "disagree": 0}, "on_each_pair's_order": {"agree": 73, "disagree": 4, "too_close_to_tell": 14}}, "PBEsol against r²SCAN+rVV10": {"on_each_member's_sign": {"agree": 14, "disagree": 0}, "on_each_pair's_order": {"agree": 75, "disagree": 3, "too_close_to_tell": 13}, "mean_difference": 0.0889, "mean_absolute_difference_as_percent_of_the_mean_size": 14.8, "mean_absolute_difference_in_changes_between_members_as_percent_of_their_mean_size": 38.5}, "RPBE against r²SCAN+rVV10": {"on_each_member's_sign": {"agree": 14, "disagree": 0}, "on_each_pair's_order": {"agree": 76, "disagree": 2, "too_close_to_tell": 13}, "mean_difference": -0.0246, "mean_absolute_difference_as_percent_of_the_mean_size": 9.1, "mean_absolute_difference_in_changes_between_members_as_percent_of_their_mean_size": 34.1}}}, {"quantity": "barrier for exchange with a surface atom, in eV", "methods_and_checks": ["Plane-wave PAW in the DFT code. Sites and paths were searched on a learned potential that was corrected to each member's first method, and were converged in every semilocal one, while any hybrid's values are single points. In an exchange the adatom takes a surface atom's place, and that atom becomes the adatom. On flat faces, mostly of metals, r²SCAN+rVV10's barriers have a median error of 26% against 87 measurements, which misses our mark of 20%. No strained, capped, alloyed or partly covered metal was among them."], "members": [{"member": "Al", "r²SCAN+rVV10": 0.861, "PBEsol": 0.845, "RPBE": 0.639}, {"member": "Co", "r²SCAN+rVV10": 1.077, "PBEsol": 1.005, "RPBE": 0.846}, {"member": "Ni", "r²SCAN+rVV10": 0.991, "PBEsol": 0.972, "RPBE": 0.828}, {"member": "Cu", "r²SCAN+rVV10": 1.07, "PBEsol": 1.077, "RPBE": 0.897}, {"member": "Ru", "r²SCAN+rVV10": 0.949, "PBEsol": 0.87, "RPBE": 0.741}, {"member": "W", "note": "Its own record lists a doubt.", "r²SCAN+rVV10": 0.863, "PBEsol": 0.719, "RPBE": 0.658}, {"member": "Ir", "r²SCAN+rVV10": 0.883, "PBEsol": 0.866, "RPBE": 0.758}, {"member": "Pt", "r²SCAN+rVV10": 0.973, "PBEsol": 0.972, "RPBE": 0.854}, {"member": "Au", "r²SCAN+rVV10": 1.072, "PBEsol": 1.088, "RPBE": 0.931}], "agreement": {"margin": 0.02, "all methods": {"on_each_member's_sign": {"agree": 9, "disagree": 0}, "on_each_pair's_order": {"agree": 27, "disagree": 0, "too_close_to_tell": 9}}, "PBEsol against r²SCAN+rVV10": {"on_each_member's_sign": {"agree": 9, "disagree": 0}, "on_each_pair's_order": {"agree": 29, "disagree": 0, "too_close_to_tell": 7}, "mean_difference": -0.0361, "mean_absolute_difference_as_percent_of_the_mean_size": 4.2, "mean_absolute_difference_in_changes_between_members_as_percent_of_their_mean_size": 54.7}, "RPBE against r²SCAN+rVV10": {"on_each_member's_sign": {"agree": 9, "disagree": 0}, "on_each_pair's_order": {"agree": 27, "disagree": 0, "too_close_to_tell": 9}, "mean_difference": -0.176, "mean_absolute_difference_as_percent_of_the_mean_size": 18.2, "mean_absolute_difference_in_changes_between_members_as_percent_of_their_mean_size": 48.0}}}, {"quantity": "adsorption energy, in eV", "methods_and_checks": ["Plane-wave PAW in the DFT code. Sites and paths were searched on a learned potential that was corrected to each member's first method, and were converged in every semilocal one, while any hybrid's values are single points. An adsorption energy is from the clean slab and the free atom, and is negative where the atom binds. Against 26 measured adsorption energies of metal atoms, nearly all on metals, r²SCAN+rVV10's median error is 26% (0.53 eV; always guessing the measured median gives 15%), and it binds too strongly in 21. That misses our mark of 10%."], "members": [{"member": "Al", "r²SCAN+rVV10": -3.749, "PBEsol": -3.805, "RPBE": -3.008}, {"member": "Ti", "r²SCAN+rVV10": -3.46, "PBEsol": -4.13, "RPBE": -3.073}, {"member": "Mn", "r²SCAN+rVV10": -2.831, "PBEsol": -3.049, "RPBE": -2.154}, {"member": "Co", "r²SCAN+rVV10": -3.41, "PBEsol": -3.692, "RPBE": -2.598}, {"member": "Ni", "r²SCAN+rVV10": -3.407, "PBEsol": -4.077, "RPBE": -2.944}, {"member": "Cu", "r²SCAN+rVV10": -3.402, "PBEsol": -3.35, "RPBE": -2.477}, {"member": "Mo", "r²SCAN+rVV10": -2.679, "PBEsol": -3.147, "RPBE": -2.167}, {"member": "Ru", "r²SCAN+rVV10": -3.835, "PBEsol": -4.492, "RPBE": -3.159}, {"member": "Ag", "r²SCAN+rVV10": -2.841, "PBEsol": -2.765, "RPBE": -1.889}, {"member": "Ta", "note": "Its own record lists a doubt.", "r²SCAN+rVV10": -4.597, "PBEsol": -5.256, "RPBE": -3.822}, {"member": "W", "note": "Its own record lists a doubt.", "r²SCAN+rVV10": -3.524, "PBEsol": -4.135, "RPBE": -2.969}, {"member": "Ir", "r²SCAN+rVV10": -4.992, "PBEsol": -5.705, "RPBE": -4.278}, {"member": "Pt", "r²SCAN+rVV10": -5.382, "PBEsol": -5.56, "RPBE": -4.364}, {"member": "Au", "r²SCAN+rVV10": -3.789, "PBEsol": -3.656, "RPBE": -2.674}], "agreement": {"margin": 0.02, "all methods": {"on_each_member's_sign": {"agree": 14, "disagree": 0}, "on_each_pair's_order": {"agree": 75, "disagree": 12, "too_close_to_tell": 4}}, "PBEsol against r²SCAN+rVV10": {"on_each_member's_sign": {"agree": 14, "disagree": 0}, "on_each_pair's_order": {"agree": 75, "disagree": 11, "too_close_to_tell": 5}, "mean_difference": -0.351, "mean_absolute_difference_as_percent_of_the_mean_size": 10.5, "mean_absolute_difference_in_changes_between_members_as_percent_of_their_mean_size": 41.7}, "RPBE against r²SCAN+rVV10": {"on_each_member's_sign": {"agree": 14, "disagree": 0}, "on_each_pair's_order": {"agree": 79, "disagree": 7, "too_close_to_tell": 5}, "mean_difference": 0.737, "mean_absolute_difference_as_percent_of_the_mean_size": 19.9, "mean_absolute_difference_in_changes_between_members_as_percent_of_their_mean_size": 28.6}}}]}